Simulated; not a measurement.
{"formula": "C10H20I8S4", "space_group": "P-1", "property": "electric field gradients and quadrupole couplings", "method": {"name": "r²SCAN+rVV10", "program": "dft", "known_error": "In our tests on 74 crystals, 83 quadrupole couplings of various elements lay typically 10% from the measured ones, and within 25% four times in five, though small ones can be far off."}, "notes": ["The gradients are for atoms at rest. Vzz is the tensor's principal value of largest size. A coupling is the size of eQVzz/h, for the isotope's tabulated quadrupole moment Q (Stone, IAEA, INDC(NDS)-0833, 2021). A site's number counts its element's sites in the structure's order.", "Spin–orbit coupling is left out, which can move the gradients at and beside I. In our tests it moved some heavy elements' by next to nothing, and Bi's in Bi₂Se₃ by over half.", "Our tests had no ²H. Where water or a CH₃, NH₃ or NH₄ group turns, a measured coupling is an average, and can be far smaller.", "The remaining notes are on the crystal's structure and ground state.", "In a crystal of molecules, the gap in r²SCAN+rVV10 was typically 35 to 45% narrower than by G₀W₀ in our tests.", "With spin–orbit coupling a gap in r²SCAN+rVV10 is usually too narrow, so it needn't be nearer the real one than the gap without."], "caution": "Some of these results are doubtful; see the notes after them.", "values": {"sites": {"C1": {"Vzz_1e21_V_per_m2": 2.84, "asymmetry": 0.48}, "C2": {"Vzz_1e21_V_per_m2": 2.54, "asymmetry": 0.45}, "C3": {"Vzz_1e21_V_per_m2": 2.87, "asymmetry": 0.28}, "C4": {"Vzz_1e21_V_per_m2": 3.09, "asymmetry": 0.37}, "C5": {"Vzz_1e21_V_per_m2": 1.14, "asymmetry": 0.98}, "H1": {"Vzz_1e21_V_per_m2": 2.63, "asymmetry": 0.04, "isotope": "2H", "quadrupole_coupling_size_MHz": 0.182, "highest_NQR_line_MHz": 0.138}, "H2": {"Vzz_1e21_V_per_m2": 2.65, "asymmetry": 0.03, "isotope": "2H", "quadrupole_coupling_size_MHz": 0.183, "highest_NQR_line_MHz": 0.139}, "H3": {"Vzz_1e21_V_per_m2": 2.71, "asymmetry": 0.04, "isotope": "2H", "quadrupole_coupling_size_MHz": 0.187, "highest_NQR_line_MHz": 0.142}, "H4": {"Vzz_1e21_V_per_m2": 2.69, "asymmetry": 0.03, "isotope": "2H", "quadrupole_coupling_size_MHz": 0.186, "highest_NQR_line_MHz": 0.141}, "H5": {"Vzz_1e21_V_per_m2": 2.66, "asymmetry": 0.03, "isotope": "2H", "quadrupole_coupling_size_MHz": 0.184, "highest_NQR_line_MHz": 0.139}, "H6": {"Vzz_1e21_V_per_m2": 2.62, "asymmetry": 0.04, "isotope": "2H", "quadrupole_coupling_size_MHz": 0.181, "highest_NQR_line_MHz": 0.138}, "H7": {"Vzz_1e21_V_per_m2": 2.65, "asymmetry": 0.02, "isotope": "2H", "quadrupole_coupling_size_MHz": 0.183, "highest_NQR_line_MHz": 0.138}, "H8": {"Vzz_1e21_V_per_m2": 2.67, "asymmetry": 0.04, "isotope": "2H", "quadrupole_coupling_size_MHz": 0.184, "highest_NQR_line_MHz": 0.14}, "H9": {"Vzz_1e21_V_per_m2": 2.69, "asymmetry": 0.04, "isotope": "2H", "quadrupole_coupling_size_MHz": 0.186, "highest_NQR_line_MHz": 0.141}, "H10": {"Vzz_1e21_V_per_m2": 2.65, "asymmetry": 0.03, "isotope": "2H", "quadrupole_coupling_size_MHz": 0.183, "highest_NQR_line_MHz": 0.139}, "S1": {"Vzz_1e21_V_per_m2": -16.4, "asymmetry": 0.85, "isotope": "33S", "quadrupole_coupling_size_MHz": 27.5, "highest_NQR_line_MHz": 15.3}, "S2": {"Vzz_1e21_V_per_m2": -15.5, "asymmetry": 0.89, "isotope": "33S", "quadrupole_coupling_size_MHz": 26.0, "highest_NQR_line_MHz": 14.6}, "I1": {"Vzz_1e21_V_per_m2": 140, "asymmetry": 0.05, "Vzz_axis": "along its bonds to I and S", "isotope": "127I", "quadrupole_coupling_size_MHz": 2324, "highest_NQR_line_MHz": 697}, "I2": {"Vzz_1e21_V_per_m2": 93.2, "asymmetry": 0.07, "Vzz_axis": "towards a neighbouring I", "isotope": "127I", "quadrupole_coupling_size_MHz": 1550, "highest_NQR_line_MHz": 465}, "I3": {"Vzz_1e21_V_per_m2": 83.7, "asymmetry": 0.03, "Vzz_axis": "towards a neighbouring I", "isotope": "127I", "quadrupole_coupling_size_MHz": 1392, "highest_NQR_line_MHz": 418}, "I4": {"Vzz_1e21_V_per_m2": 143, "asymmetry": 0.04, "Vzz_axis": "along its bonds to I and S", "isotope": "127I", "quadrupole_coupling_size_MHz": 2380, "highest_NQR_line_MHz": 714}}}, "structure": {"cell": {"a": 8.367, "b": 8.976, "c": 10.145, "alpha": 65.22, "beta": 79.14, "gamma": 82.7}, "sites": [["C", "2i", 0.0586, 0.1775, 0.3157], ["C", "2i", 0.1082, 0.7434, 0.7193], ["C", "2i", 0.2212, 0.3322, 0.0278], ["C", "2i", 0.3447, 0.4892, 0.7614], ["C", "2i", 0.3451, 0.4548, 0.9219], ["H", "2i", 0.0694, 0.1452, 0.4303], ["H", "2i", 0.08, 0.0662, 0.2945], ["H", "2i", 0.0976, 0.3759, 0.0035], ["H", "2i", 0.124, 0.7264, 0.8293], ["H", "2i", 0.2019, 0.8236, 0.641], ["H", "2i", 0.2458, 0.2111, 0.0242], ["H", "2i", 0.3242, 0.5693, 0.938], ["H", "2i", 0.3844, 0.3799, 0.7399], ["H", "2i", 0.4248, 0.5878, 0.6884], ["H", "2i", 0.468, 0.4055, 0.9455], ["S", "2i", 0.1423, 0.5443, 0.7085], ["S", "2i", 0.225, 0.3112, 0.213], ["I", "2i", 0.195, 0.6663, 0.4023], ["I", "2i", 0.2291, 0.8274, 0.0929], ["I", "2i", 0.2476, 0.1483, 0.6625], ["I", "2i", 0.4798, 0.0828, 0.2818]], "relaxed_in": "r²SCAN+rVV10", "starting_structure": "a measured one from the Crystallography Open Database"}, "ground_state": {"method": "r²SCAN+rVV10", "program": "dft", "energy_above_hull_meV_per_atom": 35, "magnetic_order": "none"}, "notes_on_the_results": {"notes": ["By Löwdin's projections, I1's p orbital along the axis of Vzz holds 1.06 electrons, and the two across it 1.96 each on average; I2's p orbital along the axis of Vzz holds 1.32 electrons, and the two across it 1.97 each on average; I4's p orbital along the axis of Vzz holds 1.05 electrons, and the two across it 1.96 each on average. These counts move charge from anions to cations, so they compare only between sites with like neighbours, and to about 0.03 electron. In our tests such counts followed large changes of a gradient, but not always those of about 10%.", "Where the asymmetry is near 1, Vzz's sign and axis say little."]}, "run_times": {"this_property": ["r²SCAN+rVV10 single point with electric field gradients (42 atoms, 75 k-points): 28 s on 16 vCPUs (Intel Xeon).", "r²SCAN+rVV10 single point (42 atoms, 75 k-points): 56 s on 16 vCPUs (Intel Xeon).", "Together these used 22 vCPU-minutes."]}}